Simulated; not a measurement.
{"formula": "CaLaMg10", "space_group": "Pmmm", "property": "optical response and colour of a metal", "method": {"name": "r²SCAN", "program": "dft", "known_error": "In our tests on 21 metals, its reflectance near 633 nm missed the measured one by 4 percentage points in the median, but by 19 to 28 in copper, TiN and AuAl₂, and in an earlier test by 38 in VN."}, "notes": ["The spectrum is that of independent particles, without local fields or spin–orbit coupling. The free electrons' damping isn't calculated, but taken as 0.1 eV. The transitions between bands are smeared by 0.1 eV, and their lifetimes, which would smooth peaks and dips, are left out.", "A reflectance is a flat surface's at normal incidence, and the colour is that of its mirror reflection in daylight. They and ε are means over polarisations. The film is free-standing and has that mean ε, and the sunlight is AM1.5G. The sphere is far smaller than the wavelength, and a value for a range is a mean over photon energy. The dip is the lowest clear local minimum from 390 to 750 nm, and its place is only rough.", "r²SCAN misplaces the f levels of La, so the transitions from or to them are unreliable.", "The lowest plasmon is taken as the first energy at which ε₁ rises through zero with an ε₂ under 2, or under 5 if that zero is sharp. The strongest peak of energy loss can lie far higher. Over 8 eV ε₁ often grazes zero, so the plasmon can be many eV wide, and another zero could have counted. Its energy hasn't been tested against measurement."], "values": {"unscreened_plasma_energy_of_free_electrons_eV": 3.67, "least_unscreened_plasma_energy_over_polarisations_eV": 3.06, "polarisation_of_plasmon_and_onset": "along a", "lowest_plasmon_eV": 10.21, "interband_onset_eV": null, "reflectance_percent": {"450 nm": 72, "550 nm": 69, "633 nm": 71, "650 nm": 71}, "permittivity_at_633_nm": {"ε1": -15, "ε2": 18}, "dip_in_reflectance": {"wavelength_nm": 560, "reflectance_percent": 68}, "interband_ε2": {"0.5 eV": 93, "0.75 eV": 49, "1 eV": 42, "1.25 eV": 38, "1.5 eV": 33, "2 eV": 17, "3 eV": 7.0, "5 eV": 1.8}, "plasmonic_quality_−ε1/ε2_at_633_nm": 0.84, "colour_CIELAB": {"L*": 87, "a*": 1, "b*": -2, "C*": 2}, "sunlight_absorbed_by_an_opaque_piece_percent": 29, "daylight_through_a_10_nm_film_percent": 24, "width_of_hyperbolic_range_eV": 0.0, "absorption_of_a_small_sphere_in_water_um2_per_um3": {"400 to 700 nm": 15, "700 to 1350 nm": 3.8}, "mean_interband_ε2_from_800_to_2500_nm": 46}, "structure": {"cell": {"a": 4.972, "b": 6.05, "c": 10.554}, "sites": [["Ca", "1a", 0, 0, 0], ["La", "1g", 0, 0.5, 0.5], ["Mg", "1d", 0.5, 0, 0.5], ["Mg", "1f", 0.5, 0.5, 0], ["Mg", "2q", 0, 0, 0.33], ["Mg", "2r", 0, 0.5, 0.1654], ["Mg", "4v", 0.5, 0.2538, 0.2546]], "relaxed_in": "r²SCAN", "starting_structure": "a calculated one from the Alexandria database"}, "ground_state": {"method": "r²SCAN", "program": "dft", "energy_above_hull_meV_per_atom": 50, "magnetic_order": "none"}, "notes_on_the_results": {"notes": ["The free electrons' plasma energy is 3.67 eV (4.4 along a, 3.4 along b and 3.1 along c). The plasmon is given for light polarised along a, where the crystal conducts best. With the transitions between bands, the lowest plasmon lies at 10.21 eV, where that polarisation's ε₁ rises through zero and ε₂, with the free electrons' part, is 0.10.", "For light polarised along a, the ε₂ of the transitions between bands is already over 1 at 0.3 eV, the lowest energy that is looked at, so no onset is given. A clear window, in which it stays under 1 just above the plasmon, is looked for only where the plasmon lies under 5 eV.", "At 633 nm, depending on the polarisation, it reflects 75% along a, 67% along b and 71% along c, a contrast of 8 points.", "The absorption of a small sphere of it in water has no strong, clear peak between 0.5 and 5 eV, but rises to 285 μm² per μm³ by 5 eV. The sphere's plasmon needs ε₁ near −3.5 and a small ε₂."]}, "run_times": {"this_property": ["r²SCAN single point with independent-particle optics (12 atoms, 180 k-points, 90-point k-mesh for the optics, 167 bands, k·p interpolation between the k-points): 1.8 min on 4 vCPUs (AMD EPYC)."]}}